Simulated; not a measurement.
{"formula": "CsKNaH3", "space_group": "P2_1/m", "property": "electric field gradients and quadrupole couplings", "method": {"name": "r²SCAN", "program": "dft", "known_error": "In our tests on 74 crystals, 83 quadrupole couplings of various elements lay typically 10% from the measured ones, and within 25% four times in five, though small ones can be far off."}, "notes": ["The gradients are for atoms at rest. Vzz is the tensor's principal value of largest size. A coupling is the size of eQVzz/h, for the isotope's tabulated quadrupole moment Q (Stone, IAEA, INDC(NDS)-0833, 2021). A site's number counts its element's sites in the structure's order.", "Our tests had no ²H.", "The remaining notes are on the crystal's structure and ground state.", "The gap in r²SCAN is typically 20 to 30% too narrow, by our tests."], "caution": "Some of these results are doubtful; see the notes after them.", "values": {"sites": {"Cs": {"Vzz_1e21_V_per_m2": 7.17, "asymmetry": 0.73, "isotope": "133Cs", "quadrupole_coupling_size_MHz": 0.595, "highest_NQR_line_MHz": 0.12}, "K": {"Vzz_1e21_V_per_m2": 1.0, "asymmetry": 0.96, "isotope": "39K", "quadrupole_coupling_size_MHz": 1.46, "highest_NQR_line_MHz": 0.832}, "Na": {"Vzz_1e21_V_per_m2": 0.28, "asymmetry": 0.44, "Vzz_axis": "at 39° to the line to its nearest atom, an H", "isotope": "23Na", "quadrupole_coupling_size_MHz": 0.701, "highest_NQR_line_MHz": 0.362}, "H1": {"Vzz_1e21_V_per_m2": 0.026, "asymmetry": 0.31, "isotope": "2H", "quadrupole_coupling_size_MHz": 0.0018, "highest_NQR_line_MHz": 0.0015}, "H2": {"Vzz_1e21_V_per_m2": 0.074, "asymmetry": 0.01, "isotope": "2H", "quadrupole_coupling_size_MHz": 0.0051, "highest_NQR_line_MHz": 0.0039}, "H3": {"Vzz_1e21_V_per_m2": 0.086, "asymmetry": 0.14, "isotope": "2H", "quadrupole_coupling_size_MHz": 0.006, "highest_NQR_line_MHz": 0.0047}}}, "structure": {"cell": {"a": 6.867, "b": 4.118, "c": 9.638, "beta": 101.63}, "sites": [["Cs", "2e", 0.1569, 0.25, 0.1811], ["K", "2e", 0.7372, 0.25, 0.4431], ["Na", "2e", 0.3773, 0.25, 0.8573], ["H", "2e", 0.0691, 0.25, 0.6725], ["H", "2e", 0.5373, 0.25, 0.6694], ["H", "2e", 0.6885, 0.25, 0.0464]], "relaxed_in": "r²SCAN", "starting_structure": "a calculated one from the Alexandria database"}, "ground_state": {"method": "r²SCAN", "program": "dft", "energy_above_hull_meV_per_atom": 21, "magnetic_order": "none"}, "notes_on_the_results": {"notes": ["Where the asymmetry is near 1, Vzz's sign and axis say little."]}, "run_times": {"this_property": ["r²SCAN single point with electric field gradients (12 atoms, 144 k-points): 13 s on 4 vCPUs (Intel Xeon)."]}}